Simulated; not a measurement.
{"formula": "CaMgZn2O4", "space_group": "I-42m", "property": "Bader charges", "method": {"name": "r²SCAN, with Bader's analysis of the density", "program": "our DFT code", "known_error": "In our tests on over 100 crystals, our DFT code's and VASP's mean charges of an element differed by 0.01 e in the median, and by about 0.3 e at most, in perchlorates, where our DFT code's match a calculation with all the electrons."}, "notes": ["A Bader charge is not an oxidation state: in a salt it's usually smaller, and in an alloy it also counts how the atoms share the space.", "Our own script averages the atoms' charges, and gives any maximum of the density on a bond between two like atoms of a non-metal or metalloid to those atoms.", "The remaining notes are on the crystal's structure and ground state.", "The gap of an oxide of Zn, Cd, In or tetravalent Sn in r²SCAN is often half the real one."], "values": {"mean_charges_e": {"Ca": 1.54, "Mg": 1.73, "Zn": 1.23, "O": -1.43}, "mean_basin_volumes_Å3": {"Ca": 12.5, "Mg": 5.0, "Zn": 11.4, "O": 15.7}}, "structure": {"cell": {"a": 4.887, "c": 8.63}, "sites": [["Ca", "2a", 0, 0, 0], ["Mg", "2b", 0, 0, 0.5], ["Zn", "4d", 0, 0.5, 0.25], ["O", "8i", 0.227, 0.227, 0.3643]], "relaxed_in": "r²SCAN", "starting_structure": "a calculated one from the Alexandria database"}, "ground_state": {"method": "r²SCAN", "program": "our DFT code", "energy_above_hull_meV_per_atom": 115, "magnetic_order": "none"}, "run_times": {"this_property": ["Our DFT code, r²SCAN single point with Bader charges (8 atoms, 432 k-points): 13 s on 4 vCPUs (AMD EPYC)."]}}